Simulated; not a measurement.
{"formula": "Mn2BrF3", "space_group": "P-3m1", "property": "electric field gradients and quadrupole couplings", "method": {"name": "r²SCAN+U+rVV10 (U = 1.7 eV on Mn)", "program": "dft", "known_error": "In our tests on 74 crystals, none a known magnet or with a U, 83 quadrupole couplings lay typically 10% from the measured ones, but small ones can be far off, and in four salts with nearly degenerate d orbitals Fe's Mössbauer splittings were mostly 1.6 to 3 times too large."}, "notes": ["The gradients are for atoms at rest. Vzz is the tensor's principal value of largest size. A coupling is the size of eQVzz/h, for the isotope's tabulated quadrupole moment Q (Stone, IAEA, INDC(NDS)-0833, 2021). A site's number counts its element's sites in the structure's order.", "The gradients are those of the magnetic state, whose order, uneven filling of the orbitals or slight distortion can give a site a gradient or an asymmetry that the structure's symmetry forbids. Where it makes a site's atoms differ, the largest is given. An NQR line leaves out the hyperfine field of that order, which would split it.", "The remaining notes are on the crystal's structure and ground state.", "In our tests on five chlorides and bromides, the gap in r²SCAN with a U was up to 1.5 eV too narrow. We have tested no fluoride, whose gap may be several eV too narrow.", "r²SCAN+U+rVV10 can choose the wrong magnetic order, or give one to a crystal that really has none."], "caution": "The crystal's structure or ground state is in some doubt; see the notes after the results.", "values": {"sites": {"Mn1": {"Vzz_1e21_V_per_m2": 6.3, "asymmetry": 0.0, "isotope": "55Mn", "quadrupole_coupling_size_MHz": 50.2, "highest_NQR_line_MHz": 15.1}, "Mn2": {"Vzz_1e21_V_per_m2": -3.62, "asymmetry": 0.38, "isotope": "55Mn", "quadrupole_coupling_size_MHz": 28.9, "highest_NQR_line_MHz": 8.45}, "Br": {"Vzz_1e21_V_per_m2": 6.52, "asymmetry": 0.0, "Vzz_axis": "along c", "isotope": "79Br", "quadrupole_coupling_size_MHz": 48.7, "highest_NQR_line_MHz": 24.3}, "F": {"Vzz_1e21_V_per_m2": -4.32, "asymmetry": 0.37}}}, "structure": {"cell": {"a": 6.771, "c": 5.404}, "sites": [["Mn", "1a", 0, 0, 0], ["Mn", "3e", 0.5, 0, 0], ["Br", "2d", "1/3", "2/3", 0.3348], ["F", "6i", 0.169, 0.831, 0.8392]], "relaxed_in": "r²SCAN+U+rVV10 (U = 1.7 eV on Mn)", "starting_structure": "a calculated one from the Alexandria database"}, "ground_state": {"method": "r²SCAN+U+rVV10", "program": "dft", "energy_above_hull_meV_per_atom": 92, "magnetic_order": "ferromagnetic", "kind_of_order_is_decided_in_this_method": false}, "notes_on_the_results": {"notes": ["By Löwdin's projections, Br's p orbital along the axis of Vzz holds 1.83 electrons, and the two across it 1.87 each on average. These counts move charge from anions to cations, so they compare only between sites with like neighbours, and to about 0.03 electron. In our tests an imbalance of under 0.2 electron followed the gradient poorly.", "The remaining notes are on the crystal's structure and ground state.", "The magnetic order is undecided, since the lowest states are too close to rank with confidence.", "The gap depends on the order: in r²SCAN+U+rVV10 and on the same k-points, another state, with opposed spins and no net moment, has a gap that is 0.35 eV wider."]}, "run_times": {"this_property": ["r²SCAN+U+rVV10 single point with electric field gradients (12 atoms, 288 k-points, spin-polarised): 15 s on 16 vCPUs (AMD EPYC).", "r²SCAN+U+rVV10 single point (12 atoms, 288 k-points, spin-polarised): 30 s on 16 vCPUs (Intel Xeon).", "Together these used 12 vCPU-minutes."]}}